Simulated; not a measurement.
{"series": "Responses to fields and strains: ZnO with 12 X on cation sites, in a cell of 48 formula units, as a film at +2% strain", "what_changes": "the element X", "about": "These values are gathered from the members' own records, and the series may have further members that aren't given here. A pair of members is compared in the methods that have both. The methods disagree on it if two put it in opposite orders, each by more than any stated margin, and it's otherwise too close to tell if one is within that margin. Signs are counted likewise. A percentage is null where the mean size is within the margin. Agreement between methods doesn't show that they're right.", "quantities": [{"quantity": "the wurtzite phase's static permittivity along c", "methods_and_checks": ["DFT, for one domain at 0 K, from structures that the learned potential PET-MAD proposed. Each functional has its own relaxations. Against measurements, the static permittivity of stress-free cells in r²SCAN+rVV10 had errors of +12 to +18% (2 values) in ZnO and its alloys."], "members": [{"member": "Be", "r²SCAN+rVV10": 10.06, "r²SCAN": 10.2, "PBEsol": 10.79, "LDA": 10.1}, {"member": "Ca", "r²SCAN+rVV10": 11.09, "r²SCAN": 11.25, "PBEsol": 12.11, "LDA": 11.43}, {"member": "Cd", "note": "Its own record lists a doubt. In PBEsol and LDA the wurtzite phase's gap is under 0.6 eV, where a functional's error in the gap can weigh heavily on the responses.", "r²SCAN+rVV10": 11.21, "r²SCAN": 11.29, "PBEsol": 13.06, "LDA": 12.21}], "agreement": {"margin": 0.05, "all methods": {"on_each_member's_sign": {"agree": 3, "disagree": 0}, "on_each_pair's_order": {"agree": 2, "disagree": 0, "too_close_to_tell": 1}}, "r²SCAN against r²SCAN+rVV10": {"on_each_member's_sign": {"agree": 3, "disagree": 0}, "on_each_pair's_order": {"agree": 2, "disagree": 0, "too_close_to_tell": 1}, "mean_difference": 0.127, "mean_absolute_difference_as_percent_of_the_mean_size": 1.2, "mean_absolute_difference_in_changes_between_members_as_percent_of_their_mean_size": 7.0}, "PBEsol against r²SCAN+rVV10": {"on_each_member's_sign": {"agree": 3, "disagree": 0}, "on_each_pair's_order": {"agree": 3, "disagree": 0}, "mean_difference": 1.2, "mean_absolute_difference_as_percent_of_the_mean_size": 11.1, "mean_absolute_difference_in_changes_between_members_as_percent_of_their_mean_size": 97.4}, "LDA against r²SCAN+rVV10": {"on_each_member's_sign": {"agree": 3, "disagree": 0}, "on_each_pair's_order": {"agree": 3, "disagree": 0}, "mean_difference": 0.46, "mean_absolute_difference_as_percent_of_the_mean_size": 4.3, "mean_absolute_difference_in_changes_between_members_as_percent_of_their_mean_size": 83.5}}}, {"quantity": "the wurtzite phase's e33, in C/m²", "methods_and_checks": ["DFT, for one domain at 0 K, from structures that the learned potential PET-MAD proposed. Each functional has its own relaxations. Against measurements, the constants e of stress-free cells in r²SCAN+rVV10 had errors of +9 to +43% (3 values) in ZnO and its alloys."], "members": [{"member": "Be", "r²SCAN+rVV10": 1.54, "r²SCAN": 1.47, "PBEsol": 1.44, "LDA": 1.51}, {"member": "Ca", "r²SCAN+rVV10": 1.95, "r²SCAN": 1.9, "PBEsol": 1.94, "LDA": 2.0}, {"member": "Cd", "note": "Its own record lists a doubt. In PBEsol and LDA the wurtzite phase's gap is under 0.6 eV, where a functional's error in the gap can weigh heavily on the responses.", "r²SCAN+rVV10": 1.8, "r²SCAN": 1.73, "PBEsol": 1.68, "LDA": 1.76}], "agreement": {"margin": 0.015, "all methods": {"on_each_member's_sign": {"agree": 3, "disagree": 0}, "on_each_pair's_order": {"agree": 3, "disagree": 0}}, "r²SCAN against r²SCAN+rVV10": {"on_each_member's_sign": {"agree": 3, "disagree": 0}, "on_each_pair's_order": {"agree": 3, "disagree": 0}, "mean_difference": -0.0633, "mean_absolute_difference_as_percent_of_the_mean_size": 3.6, "mean_absolute_difference_in_changes_between_members_as_percent_of_their_mean_size": 4.9}, "PBEsol against r²SCAN+rVV10": {"on_each_member's_sign": {"agree": 3, "disagree": 0}, "on_each_pair's_order": {"agree": 3, "disagree": 0}, "mean_difference": -0.0767, "mean_absolute_difference_as_percent_of_the_mean_size": 4.3, "mean_absolute_difference_in_changes_between_members_as_percent_of_their_mean_size": 26.8}, "LDA against r²SCAN+rVV10": {"on_each_member's_sign": {"agree": 3, "disagree": 0}, "on_each_pair's_order": {"agree": 3, "disagree": 0}, "mean_difference": -0.00667, "mean_absolute_difference_as_percent_of_the_mean_size": 2.3, "mean_absolute_difference_in_changes_between_members_as_percent_of_their_mean_size": 22.0}}}, {"quantity": "the wurtzite phase's d33 with its plane clamped, in pm/V", "methods_and_checks": ["DFT, for one domain at 0 K, from structures that the learned potential PET-MAD proposed. Each functional has its own relaxations. Against measurements, the constants d of stress-free cells in r²SCAN+rVV10 had errors of +71 to +122% (2 values) in ZnO and its alloys."], "members": [{"member": "Be", "r²SCAN+rVV10": 7.06, "r²SCAN": 6.75, "PBEsol": 6.76, "LDA": 6.5}, {"member": "Ca", "r²SCAN+rVV10": 15.4, "r²SCAN": 15.1, "PBEsol": 16.09, "LDA": 15.11}, {"member": "Cd", "note": "Its own record lists a doubt. In PBEsol and LDA the wurtzite phase's gap is under 0.6 eV, where a functional's error in the gap can weigh heavily on the responses.", "r²SCAN+rVV10": 12.3, "r²SCAN": 11.72, "PBEsol": 11.4, "LDA": 10.88}], "agreement": {"margin": 0.05, "all methods": {"on_each_member's_sign": {"agree": 3, "disagree": 0}, "on_each_pair's_order": {"agree": 3, "disagree": 0}}, "r²SCAN against r²SCAN+rVV10": {"on_each_member's_sign": {"agree": 3, "disagree": 0}, "on_each_pair's_order": {"agree": 3, "disagree": 0}, "mean_difference": -0.397, "mean_absolute_difference_as_percent_of_the_mean_size": 3.4, "mean_absolute_difference_in_changes_between_members_as_percent_of_their_mean_size": 3.4}, "PBEsol against r²SCAN+rVV10": {"on_each_member's_sign": {"agree": 3, "disagree": 0}, "on_each_pair's_order": {"agree": 3, "disagree": 0}, "mean_difference": -0.17, "mean_absolute_difference_as_percent_of_the_mean_size": 5.4, "mean_absolute_difference_in_changes_between_members_as_percent_of_their_mean_size": 19.1}, "LDA against r²SCAN+rVV10": {"on_each_member's_sign": {"agree": 3, "disagree": 0}, "on_each_pair's_order": {"agree": 3, "disagree": 0}, "mean_difference": -0.757, "mean_absolute_difference_as_percent_of_the_mean_size": 6.5, "mean_absolute_difference_in_changes_between_members_as_percent_of_their_mean_size": 13.5}}}, {"quantity": "the wurtzite phase's thickness coupling kt², in %", "methods_and_checks": ["DFT, for one domain at 0 K, from structures that the learned potential PET-MAD proposed. Each functional has its own relaxations. This quantity wasn't checked against measurements in ZnO."], "members": [{"member": "Be", "r²SCAN+rVV10": 10.9, "r²SCAN": 9.9, "PBEsol": 9.3, "LDA": 9.9}, {"member": "Ca", "r²SCAN+rVV10": 23.4, "r²SCAN": 22.3, "PBEsol": 22.5, "LDA": 23.0}, {"member": "Cd", "note": "Its own record lists a doubt. In PBEsol and LDA the wurtzite phase's gap is under 0.6 eV, where a functional's error in the gap can weigh heavily on the responses.", "r²SCAN+rVV10": 18.3, "r²SCAN": 16.8, "PBEsol": 14.2, "LDA": 15.0}], "agreement": {"margin": 0.15, "all methods": {"on_each_member's_sign": {"agree": 3, "disagree": 0}, "on_each_pair's_order": {"agree": 3, "disagree": 0}}, "r²SCAN against r²SCAN+rVV10": {"on_each_member's_sign": {"agree": 3, "disagree": 0}, "on_each_pair's_order": {"agree": 3, "disagree": 0}, "mean_difference": -1.2, "mean_absolute_difference_as_percent_of_the_mean_size": 6.8, "mean_absolute_difference_in_changes_between_members_as_percent_of_their_mean_size": 4.0}, "PBEsol against r²SCAN+rVV10": {"on_each_member's_sign": {"agree": 3, "disagree": 0}, "on_each_pair's_order": {"agree": 3, "disagree": 0}, "mean_difference": -2.2, "mean_absolute_difference_as_percent_of_the_mean_size": 12.5, "mean_absolute_difference_in_changes_between_members_as_percent_of_their_mean_size": 25.6}, "LDA against r²SCAN+rVV10": {"on_each_member's_sign": {"agree": 3, "disagree": 0}, "on_each_pair's_order": {"agree": 3, "disagree": 0}, "mean_difference": -1.57, "mean_absolute_difference_as_percent_of_the_mean_size": 8.9, "mean_absolute_difference_in_changes_between_members_as_percent_of_their_mean_size": 23.2}}}, {"quantity": "the wurtzite phase's C33, in GPa", "methods_and_checks": ["DFT, for one domain at 0 K, from structures that the learned potential PET-MAD proposed. Each functional has its own relaxations. Against measurements, the stiffness of stress-free cells in r²SCAN+rVV10 had errors of −19 to +14% (5 values) in ZnO and its alloys."], "members": [{"member": "Be", "r²SCAN+rVV10": 218.0, "r²SCAN": 217.0, "PBEsol": 213.0, "LDA": 233.0}, {"member": "Ca", "r²SCAN+rVV10": 126.0, "r²SCAN": 126.0, "PBEsol": 120.0, "LDA": 133.0}, {"member": "Cd", "note": "Its own record lists a doubt. In PBEsol and LDA the wurtzite phase's gap is under 0.6 eV, where a functional's error in the gap can weigh heavily on the responses.", "r²SCAN+rVV10": 147.0, "r²SCAN": 147.0, "PBEsol": 147.0, "LDA": 161.0}], "agreement": {"margin": 1.5, "all methods": {"on_each_member's_sign": {"agree": 3, "disagree": 0}, "on_each_pair's_order": {"agree": 3, "disagree": 0}}, "r²SCAN against r²SCAN+rVV10": {"on_each_member's_sign": {"agree": 3, "disagree": 0}, "on_each_pair's_order": {"agree": 3, "disagree": 0}, "mean_difference": -0.333, "mean_absolute_difference_as_percent_of_the_mean_size": 0.2, "mean_absolute_difference_in_changes_between_members_as_percent_of_their_mean_size": 1.1}, "PBEsol against r²SCAN+rVV10": {"on_each_member's_sign": {"agree": 3, "disagree": 0}, "on_each_pair's_order": {"agree": 3, "disagree": 0}, "mean_difference": -3.67, "mean_absolute_difference_as_percent_of_the_mean_size": 2.2, "mean_absolute_difference_in_changes_between_members_as_percent_of_their_mean_size": 6.5}, "LDA against r²SCAN+rVV10": {"on_each_member's_sign": {"agree": 3, "disagree": 0}, "on_each_pair's_order": {"agree": 3, "disagree": 0}, "mean_difference": 12.0, "mean_absolute_difference_as_percent_of_the_mean_size": 7.3, "mean_absolute_difference_in_changes_between_members_as_percent_of_their_mean_size": 8.7}}}]}